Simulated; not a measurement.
{"formula": "NaTa3O8", "space_group": "Ibam", "property": "spin–orbit splittings at the band edges", "method": {"name": "r²SCAN with spin–orbit coupling", "program": "dft", "known_error": "In our tests on 11 semiconductors with no atom heavier than tellurium, r²SCAN's split-off energies were typically 5% under the measured ones (in Carrier and Wei, arXiv:cond-mat/0403409), while its gaps are usually too narrow, and its spin splittings have had only one test against measurement (Sakano et al., arXiv:1205.3005)."}, "notes": ["The bands, and so the gap, were made self-consistent with spin–orbit coupling, with no atom moved.", "The crystal has an inversion, which with time reversal keeps every level twofold, so no band's spins are split.", "Coordinates of k are in the reciprocal axes of the conventional cell.", "The remaining notes are on the crystal's structure and ground state.", "A real form can lie above another if it is made at high pressure or temperature. DFT can also misrank two forms, as r²SCAN puts rutile above anatase, and hcp Co above bcc.", "In a wide-gap oxide of Ti, V, Nb, Ta, Mo or W, the gap in r²SCAN is typically 0 to 15% below the measured edge of absorption, by our tests."], "caution": "The crystal's structure or ground state is in some doubt; see the notes after the results.", "structure": {"cell": {"a": 7.244, "b": 10.411, "c": 7.024}, "sites": [["Na", "4a", 0, 0, 0.25], ["Ta", "4b", 0.5, 0, 0.25], ["Ta", "8j", 0.2395, 0.2628, 0], ["O", "8j", 0.0112, 0.8272, 0], ["O", "8j", 0.115, 0.4298, 0], ["O", "16k", 0.1947, 0.358, 0.2968]], "relaxed_in": "r²SCAN", "starting_structure": "a measured one from the Crystallography Open Database"}, "values": {"r²SCAN_gap_without_the_coupling_eV": 3.22, "r²SCAN_gap_with_the_coupling_eV": 3.21, "valence_top_at": "Γ", "conduction_bottom_at": "zone-boundary point k = (0, 1, 0)", "valence_spin_splitting_meV": 0, "valence_spin_splitting_coefficient_α_eV_Å": 0, "conduction_spin_splitting_meV": 0, "conduction_spin_splitting_coefficient_α_eV_Å": 0}, "ground_state": {"method": "r²SCAN", "program": "dft", "energy_above_hull_meV_per_atom": 8, "magnetic_order": "none"}, "notes_on_the_results": {"notes": ["Without the coupling, neither edge is a threefold level that lies clear of the other bands, so no split-off energy is given.", "The remaining notes are on the crystal's structure and ground state.", "The crystal lies 8 meV per atom above another structure of this formula, one built by analogy with a form of LiTa₃O₈, in space group C2/c."]}, "run_times": {"this_property": ["r²SCAN+SOC single point with band energies (24 atoms, 48 k-points, with a search for the band edges over many further k-points): 22 s on 16 vCPUs (AMD EPYC)."]}}